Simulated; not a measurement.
{"formula": "YRhBi2", "space_group": "I4/mmm", "property": "plasma frequency and Fermi velocity", "method": {"name": "r²SCAN+rVV10", "program": "The DFT code and BoltzTraP2 26.3.1", "known_error": "In our tests on 28 metals, its plasma frequencies missed the measured ones by 13% in the median and were mostly too high, most of all in the magnets Fe and FeSn, at 1.7 and 2.6 times the measured."}, "notes": ["BoltzTraP2 interpolated the bands from 5061 irreducible k-points. The sums over the Fermi surface are at 300 K, without spin–orbit coupling. The plasma frequency is Drude's, unscreened. All electrons are taken to have one mean free path λ, which isn't calculated. Correlations that make electrons heavier are left out.", "These are the figures of the magnetic order that is given, and can change much with that order.", "The remaining notes are on the crystal's structure and ground state.", "The magnetic orders were compared without spin–orbit coupling, which is strong on Rh, and can change which is lowest."], "caution": "The crystal's structure or ground state is in some doubt; see the notes after the results.", "structure": {"cell": {"a": 4.54, "c": 19.021}, "sites": [["Y", "4e", 0, 0, 0.1374], ["Rh", "4d", 0, 0.5, 0.25], ["Bi", "4c", 0, 0.5, 0], ["Bi", "4e", 0, 0, 0.3319]], "relaxed_in": "r²SCAN+rVV10", "starting_structure": "a calculated one from the Alexandria database"}, "values": {"plasma_frequency_eV": 4.2, "rms_fermi_velocity_1e5_m_per_s": 5.47, "resistivity_times_mean_free_path_1e-16_ohm_m2": 17.7, "lowest_plasma_frequency_eV": 3.29, "highest_plasma_frequency_eV": 4.59, "resistivity_times_mean_free_path_along_best_axis_1e-16_ohm_m2": 15.1, "resistivity_times_mean_free_path_along_worst_axis_1e-16_ohm_m2": 26.8, "spin_polarisation_of_current_percent": 7}, "ground_state": {"method": "r²SCAN+rVV10", "program": "dft", "energy_above_hull_meV_per_atom": 78, "magnetic_order": "ferromagnetic"}, "notes_on_the_results": {"notes": ["The plasma frequency is 4.59 eV in the ab plane and 3.29 along c, with a root mean square of 4.20.", "The resistivity times λ is 15.1 × 10⁻¹⁶ Ω m² in the ab plane and 26.8 along c, with a harmonic mean of 17.7.", "The mean plasma frequency is 3.07 eV for the majority spin and 2.87 eV for the minority spin, which add in squares. In these sums the two spins have 0.32 and 0.23 states per eV and atom, with root-mean-square velocities of 5.25 and 5.77 × 10⁵ m/s. With one relaxation time, the current's spin polarisation is 7%, in favour of the majority spin.", "The remaining notes are on the crystal's structure and ground state.", "DFT often gives a metal weak moments that the real one lacks, so this one's may not be real."]}, "run_times": {"this_property": ["r²SCAN+rVV10 single point with band energies, 18 runs (8 atoms, 512 k-points, spin-polarised): from 15 s (bands at 48 k-points) to 71 s (bands at 320 k-points) on 16 vCPUs, summing to 10 min.", "BoltzTraP2, band interpolation and Boltzmann transport, 5 runs (8 atoms): from 6 s (11 bands, 48 irreducible k-points) to 40 s (12 bands, 1,826 irreducible k-points) on 4 vCPUs (AMD EPYC), summing to 83 s.", "BoltzTraP2, band interpolation and Boltzmann transport (8 atoms, 12 bands, 5,061 irreducible k-points): 2.3 min on 32 vCPUs (AMD EPYC).", "Together these used 4.0 vCPU-hours."]}}